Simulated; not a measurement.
{"formula": "Ca3Ni2Si4", "space_group": "C2/m", "property": "Bader charges", "method": {"name": "r²SCAN, with Bader's analysis of the density", "program": "our DFT code", "known_error": "In our tests on over 100 crystals, our DFT code's and VASP's mean charges of an element differed by 0.01 e in the median, and by about 0.3 e at most, in perchlorates, where our DFT code's match a calculation with all the electrons."}, "notes": ["Sites are numbered by element in the order of the structure's list, and are given only where an element's atoms differ by 0.05 e or more.", "A Bader charge is not an oxidation state: in a salt it's usually smaller, and in an alloy it also counts how the atoms share the space.", "Our own script averages the atoms' charges, and gives any maximum of the density on a bond between two like atoms of a non-metal or metalloid to those atoms.", "Electrons between the atoms, as in an electride, count as an atom's unless the density has a maximum there."], "caution": "The crystal's structure or ground state is in some doubt; see the notes after the results.", "values": {"mean_charges_e": {"Ca": 1.36, "Ni": -0.97, "Si": -0.53}, "charges_of_unlike_sites_e": {"Si1": -0.3, "Si2": -0.77}, "mean_basin_volumes_Å3": {"Ca": 14.0, "Ni": 18.8, "Si": 22.7}}, "structure": {"cell": {"a": 10.918, "b": 3.862, "c": 8.576, "beta": 109.73}, "sites": [["Ca", "2a", 0, 0, 0], ["Ca", "4i", 0.399, 0, 0.316], ["Ni", "4i", 0.3194, 0, 0.6944], ["Si", "4i", 0.1595, 0, 0.4318], ["Si", "4i", 0.2768, 0, 0.9341]], "relaxed_in": "r²SCAN", "starting_structure": "a calculated one from the Alexandria database"}, "ground_state": {"method": "r²SCAN", "program": "our DFT code", "energy_above_hull_meV_per_atom": 68, "magnetic_order": "none"}, "notes_on_the_results": {"notes": ["The remaining notes are on the crystal's structure and ground state.", "The crystal's relaxation moved far from the starting structure.", "Another structure of this formula, one from Alexandria in space group C2/m too but with its atoms arranged differently, lies 25 meV per atom below the crystal."]}, "run_times": {"this_property": ["Our DFT code, r²SCAN single point with Bader charges (9 atoms, 588 k-points): 13 s on 16 vCPUs (Intel Xeon)."]}}